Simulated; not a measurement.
{"formula": "Cu2InIrO6", "space_group": "C2/c", "property": "relaxed structure and formation energy", "method": {"name": "r²SCAN+U (U = 3 eV on Cu)", "program": "our DFT code", "known_error": "On oxides, oxysalts and halides of mono- and divalent Cu in our tests, each left out of the fit of its elements' energies, it missed measured formation enthalpies by 0.02 eV per atom on average. Its competing phases and elements may have used any of our builds. Put on one zero, their energies agreed within 0.13 meV per atom in nine of ten, but about one magnetic run in fifty ended in another state."}, "notes": ["A learned potential took the relaxation's first steps, and DFT finished it. No distortion of lower symmetry was looked for, except any that an order of spins or orbitals brings, so the crystal may be unstable against one.", "The values with spin–orbit coupling rest on a further run, with no atom moved and the spins started along c. All the others leave it out. In our tests on six compounds, our DFT code and VASP differed by 0.01 eV per atom on average in the coupling's effect on the formation energy.", "The hull is built from a list of measured and predicted phases of these elements, in the same method. Most of those were relaxed by a learned potential and then loosely by DFT, which in a few left the potential's cell as it was.", "The energies of the metals with a U, and of O₂, F₂ and Cl₂, each have a shift that is fitted to measured formation enthalpies.", "A label such as O1 counts that element's sites, in the structure's order.", "Our list of phases has no other structure of this formula, so none was compared.", "In our tests on ten oxides and oxychlorides of divalent Cu, the gap in r²SCAN with a U missed measured ones by 0.4 eV on average, and was from 1.0 too narrow to 0.4 too wide.", "r²SCAN+U can choose the wrong magnetic order, or give one to a crystal that really has none.", "Where Cu is beyond divalent, the gap and the moments can be false: r²SCAN with a U gave both to LaCuO₃, whose films are paramagnetic metals (Wang et al., arXiv:2504.07369, 2025)."], "caution": "Some of these results are doubtful; see the notes after them.", "values": {"formation_energy_eV_per_atom": -0.996, "energy_above_hull_meV_per_atom": 139, "band_gap_eV": 0.14, "gap_is_direct": false, "least_direct_gap_eV": 0.16, "density_g_per_cm3": 7.43, "volume_Å3_per_atom": 11.85, "magnetic_order": "antiferromagnetic", "kind_of_order_is_decided_in_this_method": true, "net_moment_μB_per_formula_unit": 0.0, "formation_energy_with_spin_orbit_eV_per_atom": -1.007, "band_gap_with_spin_orbit_eV": 0.12, "dimensions_of_bonding": 3, "is_polar": false, "nearest_neighbours_Å": {"Ir–O": 1.88, "Cu–O": 1.89, "In–O": 2.16}, "neighbours": {"Cu": "4 O at 1.89 to 2.04 Å [CuO₄ tetrahedron, angles 100 to 122°]", "In": "6 O (2 at 2.16, 2 at 2.17 and 2 at 2.20 Å) [InO₆ octahedron, angles 75 to 100°]", "Ir": "6 O (2 at 1.88, 2 at 1.93 and 2 at 2.05 Å) [IrO₆ octahedron, angles 82 to 96°]", "O1": "1 Cu at 1.90 Å, 1 Ir at 1.93 Å (Cu–O–Ir 131°) and 1 In at 2.16 Å", "O2": "1 Cu at 2.04 Å, 1 Ir at 2.05 Å and 2 In at 2.17 and 2.20 Å", "O3": "1 Ir at 1.88 Å and 2 Cu at 1.89 and 2.00 Å"}, "shortest_distances_of_other_pairs_Å": {"In–In": 3.18, "In–Ir": 3.21, "Cu–Cu": 3.22, "Cu–In": 3.34, "Cu–Ir": 3.35}, "lowest_mixture_of_other_formulas": [{"formula": "CuIr2O6", "space_group": "P4_2/mnm", "share_of_atoms": 0.45, "formation_energy_eV_per_atom": -0.901, "structure_is_by_analogy": true}, {"formula": "CuO", "space_group": "C2/c", "share_of_atoms": 0.3, "formation_energy_eV_per_atom": -0.813, "structure_is_from": "the Materials Project"}, {"formula": "In2O3", "space_group": "Ia-3", "share_of_atoms": 0.25, "formation_energy_eV_per_atom": -1.94, "structure_is_from": "the Materials Project"}], "energy_above_that_mixture_meV_per_atom": 139}, "structure": {"cell": {"a": 9.633, "b": 9.053, "c": 5.474, "beta": 96.96}, "sites": [["Cu", "8f", 0.1783, 0.0936, 0.2982], ["In", "4e", 0, 0.4105, 0.25], ["Ir", "4e", 0, 0.7747, 0.25], ["O", "8f", 0.1083, 0.2415, 0.0685], ["O", "8f", 0.1098, 0.3967, 0.6198], ["O", "8f", 0.1232, 0.0864, 0.6385]], "relaxed_in": "r²SCAN+U (U = 3 eV on Cu)", "before_relaxation": {"source": "a calculated one from the Alexandria database", "space_group": "C2/c", "cell": {"a": 9.697, "b": 9.22, "c": 5.487, "beta": 97.17}, "sites": [["Cu", "8f", 0.1778, 0.0934, 0.304], ["In", "4e", 0, 0.4106, 0.25], ["Ir", "4e", 0, 0.7746, 0.25], ["O", "8f", 0.1085, 0.2412, 0.0734], ["O", "8f", 0.1114, 0.3966, 0.6238], ["O", "8f", 0.1241, 0.0875, 0.6385]]}}, "notes_on_the_results": {"notes": ["Through its 4 O, Cu shares corners with 2 Cu (Cu–O–Cu 112°), 3 In and 4 Ir. Through its 6 O, In shares edges with 2 In and 3 Ir, and corners with 6 Cu. Through its 6 O, Ir shares edges with 3 In, and corners with 8 Cu.", "The formation energy is relative to Cu's fitted energy, tetragonal In, fcc Ir and O₂'s fitted energy.", "Occupations of the d shells' natural orbitals, out of 1 for each spin, with U = 3 eV on Cu: Cu, majority 0.99 × 3, 0.98 × 2 and minority 0.99, 0.98, 0.97, 0.93, 0.63.", "The electrons with a U may settle in several states, and this is the lowest that a search found in this cell.", "The band gap is indirect, from a point near k = (1.03, 0.03, −0.23) to a point near k = (0.8, 0, 0.2). At their nearest, the two edges' k-points lie 0.12 Å⁻¹ apart. The least direct gap lies at a point near k = (0.84, 0, 0.21). Here k is in the reciprocal axes of the conventional cell.", "Spin–orbit coupling changes the gap by at most a third, and on average narrows the direct gaps by under a third of the least one, so the bands are taken not to be inverted by it."]}, "run_times": {"relaxation_and_ground_state": ["The learned potential PET-MAD, first guess at the structure, which DFT may not use (20 atoms): 15 s on 4 vCPUs (AMD EPYC).", "Our DFT code, r²SCAN+U single point, 6 runs (20 atoms): from 16 s (120 k-points, light settings) to 39 s (48 k-points, spin-polarised) on 4 vCPUs (AMD EPYC), summing to 2.7 min.", "Our DFT code, r²SCAN+U single point, 16 runs: from 15 s to 43 s (both of those: 20 atoms, 120 k-points, spin-polarised, light settings) on 16 vCPUs (AMD EPYC), summing to 6.8 min.", "Our DFT code, r²SCAN+U relaxation, 5 runs (20 atoms): from 26 s (160 k-points, 7 steps) to 88 s (160 k-points, spin-polarised, 9 steps) on 16 vCPUs (AMD EPYC), summing to 4.4 min.", "Our DFT code, r²SCAN+U single point, 4 runs (20 atoms, 120 k-points, spin-polarised, light settings): 2.8 to 5.8 min each on 16 vCPUs (AMD EPYC), summing to 19 min.", "Our DFT code, r²SCAN+U search for the lowest filling of the orbitals, 2 runs (20 atoms, 12 k-points, spin-polarised, light settings): 58 s to 3.3 min each on 4 vCPUs (AMD EPYC).", "Our DFT code, r²SCAN+U single point with band energies, 3 runs (20 atoms, spin-polarised): from 17 s (54 k-points, bands at 14 k-points) to 63 s (160 k-points, bands at 163 k-points) on 16 vCPUs (AMD EPYC), summing to 1.9 min.", "Our DFT code, r²SCAN+U+SOC single point with band energies, 2 runs (20 atoms, 54 k-points): 51 s (bands at 14 k-points) and 57 s (with a search for the band edges over many further k-points) on 16 vCPUs (AMD EPYC).", "Together these used 9.4 vCPU-hours."]}}